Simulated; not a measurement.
{"formula": "Sc5Si3", "space_group": "P6_3/mcm", "property": "relaxed structure and ground state", "method": {"name": "r²SCANh", "program": "dft", "in_general": "The crystal is relaxed with density functional theory in a plane-wave PAW code, using r²SCANh, a hybrid of r²SCAN with a tenth of exact exchange, with spin. DFT starts from a learned potential's guess (PET-MAD or PET-OMat) where that lies near the starting structure, and from the starting structure too where the guess goes far. A few collinear magnetic orders are tried wherever a moment survives, and the relaxation keeps the starting symmetry unless such an order lowers it. All this is at 0 K, for perfectly ordered crystals, without zero-point energy, spin–orbit coupling, a Hubbard U or long-range dispersion forces. Here r²SCAN relaxes each crystal first and searches its magnetic orders. r²SCANh then relaxes it again on a coarser k-mesh, and its energy is corrected to the usual mesh by the change that r²SCAN shows between the two. That leaves an error of about 2 meV per atom in an insulator, and up to 20 in a metal. Where both functionals give a crystal no moments and a gap of over 0.15 eV, and r²SCAN shows that the coarser mesh displaces its structure, that is corrected in the same way."}, "notes": ["r²SCANh began from r²SCAN's result, and ran on a coarser k-mesh. Its energy is corrected to the usual mesh by the change that r²SCAN shows between the two, which in a metal leaves it uncertain by 5 to 20 meV per atom."], "values": {"volume_Å3_per_atom": 19.58, "density_g_per_cm3": 3.28, "formation_energy_eV_per_atom": -0.82, "band_gap_eV": 0.0, "magnetic_order": "none"}, "structure": {"cell": {"a": 7.88, "c": 5.827}, "sites": [["Sc", "4d", "1/3", "2/3", 0], ["Sc", "6g", 0.2413, 0, 0.25], ["Si", "6g", 0.6057, 0, 0.25]], "relaxed_in": "r²SCANh", "starting_structure": "a calculated one from the Materials Project", "before_relaxation": {"space_group": "P6_3/mcm", "cell": {"a": 7.895, "c": 5.845}, "sites": [["Sc", "4d", "1/3", "2/3", 0], ["Sc", "6g", 0.2415, 0, 0.25], ["Si", "6g", 0.6053, 0, 0.25]]}}, "notes_on_the_results": {"notes": ["Relaxed Sc₅Si₃: space group P6_3/mcm, 16 atoms in the primitive cell, 19.58 Å³ per atom, 3.28 g/cm³", "Neighbours: Sc1 has 6 Si at 2.83 Å and 8 Sc (2 at 2.91 and 6 at 3.38 Å). Sc2 has 5 Si (2 at 2.71, 1 at 2.87 and 2 at 3.15 Å) and 10 Sc (2 at 3.29, 4 at 3.38 and 4 at 3.48 Å). Si has 9 Sc at 2.71 to 3.15 Å. The shortest Si–Si distance is 3.36 Å.", "Formation energy: −0.820 eV per atom, from hcp Sc (space group P6_3/mmc, ferromagnetic in the lowest state that our search found in r²SCANh, unlike the real metal; the moments lower it by about 75 meV per atom) and Si (space group Fd-3m).", "Magnetism: no moments. No lower state with moments came from a search in r²SCAN.", "r²SCAN had relaxed the crystal to 19.65 Å³ per atom.", "Band gap (r²SCANh): none, so it is a metal."]}, "run_times": {"this_calculation": ["r²SCAN single point, 8 runs (16 atoms): from 6 s (80 k-points) to 27 s (150 k-points, spin-polarised, light settings) on 4 vCPUs (AMD EPYC), summing to 1.9 min.", "r²SCAN single point, 7 runs: from 7 s (16 atoms, 441 k-points) to 37 s (32 atoms, 108 k-points, spin-polarised, light settings) on 16 vCPUs (AMD EPYC), summing to 2.0 min.", "r²SCAN relaxation (16 atoms, 175 k-points, 3 steps): 6 s on 16 vCPUs (AMD EPYC).", "r²SCANh relaxation (16 atoms, 80 k-points, 4 steps): 6.0 min on 16 vCPUs (AMD EPYC).", "Together these used 2.3 vCPU-hours."]}}